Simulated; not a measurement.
{"subject": "Segregation of Al in place of Si to the coincidence interface of tetragonal MoSi2(110) with bcc Ta(110)", "series": ["Guests in place of Si at the coincidence interface of tetragonal MoSi2(110) with bcc Ta(110), in which the guest changes", "Al in place of Si at the interfaces of MoSi2 (C11b), in which the other material or the faces that meet changes"], "method": "Plane-wave PAW r²SCAN, at a cutoff of 450 eV, with no spin–orbit coupling, zero-point energy or entropy. The periodic cell has 164 sites and one guest for every 1.06 nm² of the interface, 9.1 Å from its images. Its size is fixed, and its second interface, whose atoms are held, is 13.6 Å away across the MoSi2. The learned potential PET-MAD proposed forms at the interface from 39 starts. r²SCAN relaxed 6 of those forms, mostly the likeliest to be lowest. The perfect crystal, in a cell of 81 sites, was searched likewise. Throughout, the perfect crystal included, the guest replaces one Si atom. It may prefer another sort of site, which isn't compared here. A guest beside a vacancy wasn't tried, and a large one may lie lower there. Nor was it tried on the sites of the Ta or inside that, where it may lie lower. Relaxations ran to 0.015 eV/Å, looser than the program's default, on 4 k-points with a Gaussian smearing of 0.25 eV. Each energy is a single point on 22 k-points, at a smearing of 0.15 eV, with a search for lower electronic states, extrapolated to no smearing. In those the program solves a few k-points and interpolates to the rest, which isn't its default, and the search's trials take a coarser mesh. The other cells' meshes are about as dense. The other methods are such single points on r²SCAN's lowest structures, scaled to their own volume of MoSi2: PBEsol (300 eV, lengths × 0.9978) and RPBE (300 eV, lengths × 1.0101). Neighbours are an element's atoms up to 1.25 times as far as its nearest. A segregation energy is a form's energy less that of the guest's lowest form in the perfect crystal, so a negative one means that the interface binds it. The perfect crystal's lowest form was also relaxed in r²SCAN in a cell of 432 sites. That changes its lowest energy by -0.05 eV in r²SCAN, -0.03 eV in PBEsol and -0.03 eV in RPBE, and the segregation energies count from there. Whether the guest would dissolve or precipitate isn't tested.", "known_errors": "In our tests on 6 cases at interfaces, twice the area moved the lowest segregation energy by 0.04 eV on average (8% of the mean size, and at most 0.11 eV), and the change in the work of separation by 0.07 eV on average (8% of the mean size, and at most 0.18 eV). Harder searches on other potentials found a form over 0.05 eV lower, in the bulk or at the interface, in none of 20 random cases, and on the faces in 4 of 20. None of those tests had a compound wire or SiO2. In MoSi2 and WSi2 a defect's energy can converge slowly with the cell's size. So a weak binding's sign may differ at a lower coverage. ", "lab_check": "Too few measurements could be compared to pass or fail our segregation energies at interfaces. Against the only one, a loosely measured enthalpy at Al's interface with Al₂O₃, r²SCAN bound the guest too weakly, by 57% of the measured size.", "clean_interface": {"method": "r²SCAN", "surface_cells_of_wire_and_partner": [3, 7], "angle_between_their_shortest_lattice_vectors_deg": 24.7, "wire_strain_percent": 0, "partner_principal_strains_percent": [1.4, -3.1], "wire_thickness_A": 13.6, "partner_thickness_A": 9.4, "wire_atoms_in_a_full_layer": 18, "wire_atoms_added_at_the_interface": 0, "wires_outer_layers": [{"atoms": 18, "spacing_from_the_partners_first_layer_A": 2.33}], "pairs_across_the_interface": {"Mo-Ta": {"shortest_A": 2.72, "within_3.89_A": {"pairs_per_nm2": 18.8, "mean_A": 3.07}}, "Si-Ta": {"shortest_A": 2.63, "within_3.37_A": {"pairs_per_nm2": 26.4, "mean_A": 2.77}}}, "work_of_separation_J_m2": 4.39, "work_of_parting_one_layer_within_the_wire_J_m2": 3.89, "found_by": "learned potentials' searches over translations and the number of the wire's formula units, with the lowest forms relaxed in r²SCAN. The orientation and termination were chosen, and the interface was kept sharp."}, "in_the_perfect_crystal": [{"form": "in place of Si", "r²SCAN": {"site_without_the_guest": {"neighbours": "9 Si at a mean 2.88 Å and 5 Mo at a mean 2.60 Å", "Voronoi_volume_A3": 13.4}, "guest_to_neighbours_A": {"Si": [2.58, 2.62, 2.62, 2.62, 2.62, 3.18, 3.18, 3.18, 3.18], "Mo": [2.64, 2.66, 2.66, 2.66, 2.66]}, "guest_Voronoi_volume_A3": 13.6, "largest_move_of_the_host_A": 0.04, "guest_Bader_charge_e": 1.96}}], "at_the_interface": [{"form": "in place of Si, 3.4 Å from the plane", "such_places_per_nm2": 3.77, "r²SCAN": {"site_without_the_guest": {"neighbours": "5 Mo at a mean 2.60 Å and 9 Si at a mean 2.89 Å", "Voronoi_volume_A3": 13.4}, "guest_to_neighbours_A": {"Si": [2.6, 2.61, 2.61, 2.62, 2.66, 3.15, 3.18, 3.19, 3.2], "Mo": [2.62, 2.63, 2.65, 2.68, 2.68]}, "guest_Voronoi_volume_A3": 13.7, "largest_move_of_the_host_A": 0.05, "guest_Bader_charge_e": 1.94, "segregation_energy_eV": 0.16}}, {"form": "in place of Si, 3.4 Å from the plane", "such_places_per_nm2": 3.77, "r²SCAN": {"site_without_the_guest": {"neighbours": "5 Mo at a mean 2.60 Å and 8 Si at a mean 2.82 Å", "Voronoi_volume_A3": 13.3}, "guest_to_neighbours_A": {"Si": [2.6, 2.6, 2.6, 2.61, 2.61, 3.13, 3.17, 3.17, 3.24], "Mo": [2.62, 2.63, 2.65, 2.66, 2.68]}, "guest_Voronoi_volume_A3": 13.5, "largest_move_of_the_host_A": 0.06, "guest_Bader_charge_e": 1.96, "segregation_energy_eV": 0.2}}, {"form": "in place of Si, 1.1 Å from the plane (the roomiest site)", "such_places_per_nm2": 3.77, "r²SCAN": {"site_without_the_guest": {"neighbours": "4 Si at a mean 2.62 Å, 4 Mo at a mean 2.61 Å and 2 Ta at a mean 2.73 Å", "Voronoi_volume_A3": 14.0}, "guest_to_neighbours_A": {"Si": [2.55, 2.6, 2.61, 2.67, 3.12], "Mo": [2.6, 2.64, 2.65, 2.72], "Ta": [2.77, 2.83, 3.33]}, "guest_Voronoi_volume_A3": 14.3, "largest_move_of_the_host_A": 0.07, "guest_Bader_charge_e": 1.69, "segregation_energy_eV": 0.21}}, {"form": "in place of Si, 3.4 Å from the plane (the tightest site)", "such_places_per_nm2": 3.77, "r²SCAN": {"site_without_the_guest": {"neighbours": "5 Mo at a mean 2.60 Å and 8 Si at a mean 2.83 Å", "Voronoi_volume_A3": 13.3}, "guest_to_neighbours_A": {"Si": [2.6, 2.6, 2.6, 2.61, 2.62, 3.14, 3.16, 3.18], "Mo": [2.61, 2.63, 2.66, 2.66, 2.66]}, "guest_Voronoi_volume_A3": 13.6, "largest_move_of_the_host_A": 0.06, "guest_Bader_charge_e": 1.96, "segregation_energy_eV": 0.22}}, {"form": "in place of Si, 1.1 Å from the plane", "such_places_per_nm2": 3.77, "r²SCAN": {"site_without_the_guest": {"neighbours": "4 Si at a mean 2.63 Å, 4 Mo at a mean 2.63 Å and 3 Ta at a mean 2.85 Å", "Voronoi_volume_A3": 14.0}, "guest_to_neighbours_A": {"Si": [2.56, 2.59, 2.64, 2.67, 3.12], "Mo": [2.6, 2.66, 2.69, 2.72], "Ta": [2.71, 2.95, 3.04]}, "guest_Voronoi_volume_A3": 14.3, "largest_move_of_the_host_A": 0.07, "guest_Bader_charge_e": 1.63, "segregation_energy_eV": 0.26}}, {"form": "in place of Si, 1.2 Å from the plane", "such_places_per_nm2": 3.77, "r²SCAN": {"site_without_the_guest": {"neighbours": "4 Si at a mean 2.61 Å, 4 Mo at a mean 2.61 Å and 2 Ta at a mean 2.69 Å", "Voronoi_volume_A3": 13.7}, "guest_to_neighbours_A": {"Si": [2.49, 2.59, 2.59, 2.69], "Mo": [2.62, 2.65, 2.66, 2.69], "Ta": [2.74, 2.77]}, "guest_Voronoi_volume_A3": 14.1, "largest_move_of_the_host_A": 0.06, "guest_Bader_charge_e": 1.73, "segregation_energy_eV": 0.41}}], "lowest_form": {"segregation_energy_eV": {"r²SCAN": 0.16, "PBEsol": 0.14, "RPBE": 0.15}, "agreement": "The methods agree on the sign. In r²SCAN, PBEsol and RPBE the guest prefers the bulk. They span 0.02 eV, or 12% of the largest."}, "cohesion": {"method": "The cell is parted between its two materials by 13 Å of vacuum, with a dipole correction, and relaxed. The change in the work of separation is the guest's energy on the faces less that in its lowest form at the interface (Rice and Wang's measure), so a positive one strengthens it and a negative one embrittles it. This is ideal brittle parting, with no plasticity, and it matters only as far as the guest gathers there. r²SCAN relaxed 2 of the potential's forms on the faces. The two materials stay joined at the cell's second interface.", "lab_check": "This sort missed its lab check, of the sign of a guest's effect on adhesion. With the guest in the lowest form that counted on either face, r²SCAN (in some cases r²SCAN+rVV10) had the right sign in 12 of 13 cases where it lowers a measured adhesion, and in 6 of 11 where it raises one (3 of 11 before we found values on oxides' faces unsound, and stopped counting them). With the guest kept on the wire's face those were 9 of 13 and 9 of 11. Most of the measurements are loose, and a bare face can be far more reactive than a real one.", "with_the_guest_on_the_face_of_the_wire": {"form": "in place of Si, in the outermost plane of the face of MoSi2", "r²SCAN": {"site_without_the_guest": {"neighbours": "4 Si at a mean 2.61 Å and 4 Mo at a mean 2.61 Å"}, "guest_to_neighbours_A": {"Si": [2.55, 2.62, 2.62, 2.68], "Mo": [2.68, 2.69, 2.7, 2.74]}, "largest_move_of_the_host_A": 0.08, "guest_Bader_charge_e": 1.76, "change_in_work_function_eV": -0.03, "segregation_energy_eV": -0.27}, "change_in_work_of_separation_eV_per_guest": {"r²SCAN": -0.43, "PBEsol": -0.42, "RPBE": -0.4}, "at_this_coverage": {"r²SCAN": {"J_m2": -0.06, "percent_of_the_clean_work": -1.5}}, "agreement": "The methods agree on the sign. In r²SCAN, PBEsol and RPBE it lowers the work of this parting, which may not be the easiest. They span 0.03 eV, or 7% of the largest."}, "with_the_guest_on_the_face_of_the_other_material": "No form there counted, so there's no value, though that parting may be the easier one.", "notes_on_the_results": {"doubts": ["The clean MoSi2 parts more easily within itself, so this isn't where the joint would break, and its own atoms may also gain by staying on the other face."]}}, "structure": {"about": "The lowest form at the interface, relaxed in r²SCAN, in Å, from the guest outwards. The interface is normal to z.", "cell": [[-4.539, 7.837, 0.0], [-9.013, -7.837, 0.0], [0.0, 0.0, 23.066]], "atoms": "Al 0.00 0.00 0.00; Si -2.23 -1.34 0.00; Si 2.26 -1.31 -0.03; Si -0.01 2.61 -0.02; Si 1.13 0.64 -2.28; Mo 2.27 1.32 -0.03; Mo -1.15 -0.69 2.26; Mo -2.31 1.30 0.01; Si 1.07 0.77 2.31; Mo -1.16 -0.69 -2.32; Mo -0.01 -2.68 0.01; Si 1.10 -1.93 2.23; Si -1.16 1.91 -2.26; Si -1.15 1.96 2.24; Si 1.10 -1.98 -2.27; Mo 3.36 -0.62 2.16; Mo 1.08 3.31 2.16; Si -3.39 0.59 2.26; Mo 1.11 3.25 -2.30; Si -3.39 0.64 -2.28; Mo 3.38 -0.68 -2.30; Si -1.12 -3.28 -2.28; Si -1.12 -3.33 2.26; Si 2.24 3.90 -0.04; Si 3.34 2.01 2.24; Si 3.36 1.93 -2.29; Si 4.51 -0.02 -0.04; Si -4.52 -0.04 -0.02; Si 2.25 -3.93 0.00; Si -3.40 -1.99 -2.28; Si -0.03 -0.03 -4.55; Si -2.25 -3.96 -0.02; Si -3.34 -2.13 2.32; Ta -0.98 0.69 4.64; Ta 1.57 -0.50 4.56; Si 4.51 2.59 -0.04; Mo -0.03 5.22 -0.03; Si -1.15 4.55 -2.29; Mo -4.50 -2.65 -0.03; Mo 2.24 1.28 -4.55; Mo 1.13 -4.60 2.22; Si -0.01 2.59 -4.55; Si -2.25 -1.32 -4.55; Si 2.26 -1.33 -4.55; Ta -1.33 -2.05 4.65; Mo -2.27 1.28 -4.56; Mo 1.13 -4.60 -2.29; Mo 0.00 -2.64 -4.56; Si 0.01 -5.27 0.00; Si -1.21 4.69 2.31; Ta 1.93 2.31 4.55; Ta -0.70 3.42 4.55; Ta 1.29 -3.22 4.63; Ta -3.87 -0.85 4.56; Si 3.39 4.48 2.24; Mo -5.63 -0.74 2.16; Si 5.66 0.56 2.24; Si 3.38 4.56 -2.29; Si 5.65 0.64 -2.29; Mo -3.36 -4.66 2.16; Mo -5.65 -0.68 -2.29; Mo -3.38 -4.60 -2.29; Ta -3.59 1.88 4.64; Si 1.09 5.85 -2.29; Si 2.22 3.89 -4.55; Ta 4.20 -1.61 4.54; Si 4.49 -0.03 -4.55; Si -2.30 3.89 -4.55; Si -4.53 -0.03 -4.55; Si 1.07 5.93 2.24; Si -1.13 -5.91 -2.28; Si -2.26 -3.95 -4.55; Ta 4.50 1.28 4.53; Si -1.07 -6.05 2.32; Ta -1.60 -4.78 4.56; Si 2.23 6.51 -0.04; Mo -0.03 5.20 -4.55; Si 4.51 2.60 -4.55; Si 1.11 0.65 -6.81; Mo -4.52 -2.64 -4.55; Si 0.02 -5.24 -4.55; Mo -2.24 -6.57 -0.03; Mo -1.14 -0.68 -6.84; Ta 0.16 -1.24 6.97; Ta 0.47 1.55 6.97; Si 1.11 -1.97 -6.83; Si -1.16 1.95 -6.83; Ta -4.22 -3.67 4.55; Ta 2.23 5.20 4.53; Ta -2.45 -0.12 6.97; Ta 3.06 0.43 6.93; Mo 3.36 -0.66 -6.81; Mo 1.10 3.26 -6.81; Si -3.39 0.61 -6.83; Si -1.12 -3.31 -6.83; Ta -2.11 2.68 6.96; Si 3.37 1.93 -6.80; Ta 2.74 -2.37 6.97; Si -3.39 -2.00 -6.81; Ta -6.49 0.25 4.55; Ta -2.77 -2.90 6.98; Ta -0.18 -4.03 6.97; Ta 0.79 4.35 6.93; Si 2.24 6.51 -4.55; Si -1.16 4.57 -6.81; Mo -2.25 -6.55 -4.55; Mo 1.13 -4.60 -6.84; Ta 3.36 3.24 6.96; Ta -5.03 1.02 6.97; Si 3.36 4.55 -6.80; Si 5.63 0.63 -6.80; Mo -5.65 -0.69 -6.81; Mo -3.38 -4.61 -6.81; Ta -5.35 -1.79 6.93; Ta 5.63 -0.68 6.96; Si 1.10 5.85 -6.80; Si -0.03 0.02 -9.09; Si -1.12 -5.92 -6.81; Ta -0.97 0.72 9.27; Mo 2.21 1.34 -8.99; Ta 1.61 -0.41 9.26; Mo -2.28 1.28 -9.05; Mo -0.01 -2.64 -9.05; Si -2.25 -1.37 -9.09; Si 2.20 -1.18 -9.15; Ta -3.08 -5.71 6.93; Si -0.07 2.74 -9.15; Ta -1.31 -2.08 9.27; Ta 1.93 2.39 9.30; Ta 1.30 -3.20 9.27; Ta -0.66 3.51 9.26; Ta -3.90 -0.94 9.26; Ta -3.58 1.84 9.27; Si 4.47 0.05 -9.07; Si 2.24 -3.90 -9.09; Si 2.20 3.97 -9.07; Si -4.48 -0.17 -9.15; Si -2.21 -4.09 -9.15; Ta 4.20 -1.53 9.30; Ta 4.50 1.28 9.27; Mo -4.50 -2.70 -8.99; Mo -0.06 5.26 -8.99; Si 4.53 2.52 -9.07; Si 0.02 -5.29 -9.09; Ta -1.63 -4.86 9.26; Ta 2.23 5.20 9.27; Ta -4.22 -3.75 9.30; Ta -6.49 0.17 9.30; Si 2.26 6.43 -9.07; Mo -2.23 -6.62 -8.99; Ta 0.44 1.46 -11.39; Ta 0.17 -1.27 -11.47; Ta -2.45 -0.09 -11.47; Ta 3.07 0.36 -11.38; Ta -2.10 2.65 -11.47; Ta 2.71 -2.46 -11.39; Ta -2.73 -2.81 -11.39; Ta -0.18 -4.00 -11.47; Ta 0.80 4.27 -11.38; Ta 3.36 3.24 -11.36; Ta -4.99 1.10 -11.39; Ta -5.35 -1.71 -11.38; Ta 5.63 -0.68 -11.36; Ta -3.08 -5.63 -11.38"}, "run_times": ["relaxations with the learned potential PET-MAD, which propose the guest's sites, 3 runs (81 to 164 atoms): 56 to 129 s each on 16 vCPUs (AMD EPYC, Intel Xeon).", "r²SCAN relaxation, 15 runs (81 to 164 atoms): 33 to 896 s each on 8 vCPUs (AMD EPYC, AMD EPYC 9755, Intel Xeon).", "r²SCAN single point, with a search for lower electronic states, in the DFT code, 4 runs (81 atoms): 231 to 308 s each on 8 vCPUs (AMD EPYC).", "PBEsol stresses of the perfect crystal, for its lattice, in the DFT code (3 atoms): 20 s on 16 vCPUs (AMD EPYC).", "PBEsol single point, with a search for lower electronic states, in the DFT code, 4 runs (81 atoms): 78 to 132 s each on 8 vCPUs (AMD EPYC).", "RPBE stresses of the perfect crystal, for its lattice, in the DFT code (3 atoms): 19 s on 16 vCPUs (AMD EPYC).", "RPBE single point, with a search for lower electronic states, in the DFT code, 4 runs (81 atoms): 91 to 137 s each on 8 vCPUs (AMD EPYC).", "r²SCAN single point, with a search for lower electronic states, in the DFT code, 2 runs (164 atoms): 55 to 122 s each on one H200.", "r²SCAN single point, with a search for lower electronic states, in the DFT code, 6 runs (164 atoms): 1,245 to 1,491 s each on 16 vCPUs (AMD EPYC, Intel Xeon 6975P-C).", "PBEsol single point, with a search for lower electronic states, in the DFT code (164 atoms): 513 s on 16 vCPUs (Intel Xeon 6975P-C).", "PBEsol single point, with a search for lower electronic states, in the DFT code, 2 runs (164 atoms): 21 to 28 s each on one H200.", "RPBE single point, with a search for lower electronic states, in the DFT code (164 atoms): 597 s on 16 vCPUs (AMD EPYC 9755).", "RPBE single point, with a search for lower electronic states, in the DFT code, 2 runs (164 atoms): 22 to 31 s each on one H200.", "r²SCAN single point, with a search for lower electronic states, in the DFT code, 4 runs (164 to 432 atoms): 46 to 115 s each on one H100.", "PBEsol single point, with a search for lower electronic states, in the DFT code, 4 runs (164 to 432 atoms): 23 to 36 s each on one H100.", "RPBE single point, with a search for lower electronic states, in the DFT code, 4 runs (164 to 432 atoms): 28 to 34 s each on one H100.", "rev-vdW-DF2 stresses of the perfect crystal, for its lattice, in the DFT code (3 atoms): 36 s on 16 vCPUs (Intel Xeon).", "rev-vdW-DF2 single point, with a search for lower electronic states, in the DFT code, 2 runs (81 atoms): 112 to 135 s each on 8 vCPUs (AMD EPYC).", "r²SCAN relaxation (432 atoms): 15 s on one H100.", "rev-vdW-DF2 single point, with a search for lower electronic states, in the DFT code, 2 runs (432 atoms): 21 to 34 s each on one H100."]}